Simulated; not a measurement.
{"formula": "BaZrSe3", "space_group": "Pnma", "property": "electric field gradients and quadrupole couplings", "method": {"name": "r²SCAN+rVV10", "program": "dft", "known_error": "In our tests on 74 crystals, 83 quadrupole couplings of various elements lay typically 10% from the measured ones, and within 25% four times in five, though small ones can be far off."}, "notes": ["The gradients are for atoms at rest. Vzz is the tensor's principal value of largest size. A coupling is the size of eQVzz/h, for the isotope's tabulated quadrupole moment Q (Stone, IAEA, INDC(NDS)-0833, 2021). A site's number counts its element's sites in the structure's order."], "caution": "Some of these results are doubtful; see the notes after them.", "structure": {"cell": {"a": 7.475, "b": 10.418, "c": 7.222}, "sites": [["Ba", "4c", 0.0668, 0.25, 0.482], ["Zr", "4a", 0, 0, 0], ["Se", "4c", 0.4959, 0.25, 0.5732], ["Se", "8d", 0.2018, 0.5374, 0.6998]], "relaxed_in": "r²SCAN+rVV10", "starting_structure": "a calculated one from the Open Quantum Materials Database"}, "values": {"sites": {"Ba": {"Vzz_1e21_V_per_m2": 3.75, "asymmetry": 0.84, "Vzz_axis": "at 25° to its shortest bond (to Se)", "isotope": "137Ba", "quadrupole_coupling_size_MHz": 21.4, "highest_NQR_line_MHz": 11.9}, "Zr": {"Vzz_1e21_V_per_m2": 1.18, "asymmetry": 0.23, "isotope": "91Zr", "quadrupole_coupling_size_MHz": 5.04, "highest_NQR_line_MHz": 1.5}, "Se1": {"Vzz_1e21_V_per_m2": 4.43, "asymmetry": 0.1}, "Se2": {"Vzz_1e21_V_per_m2": -5.45, "asymmetry": 0.85}}}, "ground_state": {"method": "r²SCAN+rVV10", "program": "dft", "energy_above_hull_meV_per_atom": 27, "magnetic_order": "none"}, "notes_on_the_results": {"notes": ["Where the asymmetry is near 1, Vzz's sign and axis say little.", "The remaining notes are on the crystal's structure and ground state.", "The crystal lies 27 meV per atom above another structure of this formula, one from the Materials Project in space group Pnma too but with its atoms arranged differently.", "At its size, the gap in r²SCAN+rVV10 is typically 20 to 40% too narrow, by our tests, and can be under half the real one."]}, "run_times": {"this_property": ["r²SCAN+rVV10 single point with electric field gradients (20 atoms, 72 k-points): 15 s on 16 vCPUs (AMD EPYC)."]}}